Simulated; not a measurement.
{"formula": "SrGe2F6", "space_group": "C2/c", "property": "relaxed structure and formation energy", "method": {"name": "r²SCAN", "program": "dft", "known_error": "On oxides and halides in our tests, it missed measured formation enthalpies by 0.07 eV per atom and volumes by 1% on average. Its competing phases and elements may have used any of our builds. Put on one zero, their energies agreed within 0.13 meV per atom in nine of ten, but about one magnetic run in fifty ended in another state."}, "notes": ["The hull is built from a list of measured and predicted phases of these elements, in the same method. Most of those were relaxed by a learned potential and then loosely by DFT, which in a few left the potential's cell as it was.", "A label such as F1 counts that element's sites, in the structure's order.", "The formation energy is relative to fcc Sr (ferromagnetic in r²SCAN, unlike the real metal; the moments lower that metal by about 8 meV per Sr atom), diamond Ge and F₂ molecules.", "The gap of a halide in r²SCAN is typically 25 to 35% too narrow, by our tests."], "structure": {"cell": {"a": 10.221, "b": 11.453, "c": 7.892, "beta": 132.78}, "sites": [["Sr", "4e", 0, 0.0772, 0.25], ["Ge", "8f", 0.1314, 0.3818, 0.1392], ["F", "8f", 0.1193, 0.0897, 0.6774], ["F", "8f", 0.1726, 0.2333, 0.259], ["F", "8f", 0.1812, 0.4427, 0.3958]], "relaxed_in": "r²SCAN", "before_relaxation": {"source": "a calculated one from the Alexandria database", "space_group": "C2/c", "cell": {"a": 10.189, "b": 11.532, "c": 7.385, "beta": 129.71}, "sites": [["Sr", "4e", 0, 0.0856, 0.25], ["Ge", "8f", 0.1317, 0.385, 0.12], ["F", "8f", 0.123, 0.0862, 0.6929], ["F", "8f", 0.1637, 0.2281, 0.2115], ["F", "8f", 0.1802, 0.4277, 0.4055]]}}, "values": {"formation_energy_eV_per_atom": -2.873, "energy_above_hull_meV_per_atom": 87, "cohesive_energy_eV_per_atom": 4.52, "band_gap_eV": 4.63, "gap_is_direct": false, "least_direct_gap_eV": 4.71, "density_g_per_cm3": 3.4, "volume_Å3_per_atom": 18.84, "magnetic_order": "none", "dimensions_of_bonding": 3, "is_polar": false, "nearest_neighbours_Å": {"Ge–F": 1.85, "Sr–F": 2.47}, "neighbours": {"Sr": "8 F at 2.47 to 2.70 Å", "Ge": "3 F (1 at 1.85, 1 at 1.86 and 1 at 1.92 Å) [GeF₃ trigonal pyramid]", "F1": "1 Ge at 1.92 Å and 2 Sr at 2.53 and 2.70 Å", "F2": "1 Ge at 1.85 Å and 1 Sr at 2.48 Å", "F3": "1 Ge at 1.86 Å and 1 Sr at 2.47 Å"}, "shortest_distances_of_other_pairs_Å": {"Ge–Ge": 3.37, "Sr–Ge": 3.6}, "lowest_mixture_of_other_formulas": [{"formula": "SrGeF6", "space_group": "R-3m", "share_of_atoms": 0.889, "formation_energy_eV_per_atom": -3.331, "structure_is_by_analogy": true}, {"formula": "Ge", "share_of_atoms": 0.111}], "energy_above_that_mixture_meV_per_atom": 87}, "notes_on_the_results": {"notes": ["DFT reaches this structure both by itself and after a learned potential has taken the relaxation's first steps. No distortion of lower symmetry was looked for, except any that an order of spins or orbitals brings, so the crystal may be unstable against one.", "Through its 8 F, Sr shares edges with 2 Sr and 2 Ge, and corners with 4 Ge. Through its 3 F, Ge shares an edge with 1 Sr, and corners with 2 Sr.", "Another structure of this formula, one from Alexandria in space group C2/m, lies 4 meV per atom below the crystal, which counts as a tie, and its volume is about 2% larger.", "No moments survive from a start with parallel spins.", "The band gap is indirect, from Γ to a point near k = (0.22, 0, 0.15). The least direct gap lies at a point near k = (0.15, 0, 0.1). Here k is in the reciprocal axes of the conventional cell."]}, "run_times": {"relaxation_and_ground_state": ["The learned potential PET-MAD, first guess at the structure, which DFT may not use (18 atoms): 21 s on 4 vCPUs (Intel Xeon).", "r²SCAN single point, 2 runs (18 atoms, 3×3×3 k-mesh, spin-polarised): 16 to 17 s each on 4 vCPUs (AMD EPYC).", "r²SCAN single point (18 atoms, 5×5×5 k-mesh): 13 s on 16 vCPUs (AMD EPYC).", "r²SCAN relaxation, 3 runs (18 atoms, 3×3×3 k-mesh): from 7 s (2 steps) to 10 s (6 steps) on 16 vCPUs (AMD EPYC), summing to 25 s.", "r²SCAN single point with band energies (18 atoms, 3×3×3 k-mesh, bands at 74 k-points): 10 s on 16 vCPUs (AMD EPYC).", "r²SCAN single point with band energies (18 atoms, 3×3×3 k-mesh, bands at 17 k-points): 14 s on 4 vCPUs (AMD EPYC).", "Together these used 17 vCPU-minutes."]}}